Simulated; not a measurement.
{"formula": "SrCuO2", "space_group": "P4/mmm", "property": "orbital make-up of the electronic states", "method": {"name": "r²SCAN, with Löwdin's projections of the states", "program": "our DFT code", "known_error": "In our tests on 61 crystals, our DFT code and VASP agreed within 0.05 eV on a centre and 1 point on a share nine times in ten, but another choice of orbitals often changes a share by 10 to 60% of itself, and typically moves a centre by 0.1 eV, or by 0.3 for an early metal's d and 0.7 for a metal's p."}, "notes": ["Our DFT code projects the states on free atoms' orbitals, made orthogonal by Löwdin's method, and our own script averages over energy, so counts and shares are approximate.", "A shell's centre is the mean energy of the middle 80% of its filled states, over all its element's atoms, and its marks are the means around their 10% and 90% points. Its count includes its share of the bonds, so a formally empty shell has one too.", "What a shell has below the lowest energy that is counted, as in the 2s bands of N, O and F, is left out, so its count can be short.", "Energies are from the Fermi level, and states are counted down to −12 eV. A shell may have gaps between its marks, so its centre is a mean and needn't be a level. Weight in a distant band can pull a mark far out, and the centre too.", "Densities of states are of both spins, and are converged to about 5%, except beside narrow peaks and in dips. Those at the Fermi level are averaged over about 0.1 eV, so beside a steep edge they take in its tail.", "The rest of the states lies in shells that aren't named, such as most elements' outer s, or in no orbital, as between the atoms. Most metals' empty p shells aren't projected on, so their neighbours' counts and shares take in part of that weight.", "The empty d shell of Sr is projected on for the shares, and not for the counts.", "The d shell of Sr is wide enough to take in part of the neighbours' states, so its weight at the Fermi level can be too high.", "The remaining notes are on the crystal's structure and ground state.", "Without a U, r²SCAN can turn an insulating oxide or halide with moments into a metal.", "r²SCAN can give a metal moments that are too large, or that the real one lacks, and can choose the wrong order."], "values": {"filled_shells": {"Cu 3d": {"electrons_per_atom": 9.3, "centre_eV": -2.99, "lower_mark_eV": -4.8, "upper_mark_eV": -1.2}, "O 2p": {"electrons_per_atom": 5.2, "centre_eV": -2.81, "lower_mark_eV": -5.3, "upper_mark_eV": -1.0}}, "states_at_the_fermi_level_per_eV_per_atom": 0.051, "mean_states_per_eV_per_atom_in_ranges_from_the_fermi_level": {"−1.5 to 0 eV": 0.8, "−0.3 to 0 eV": 0.095, "0 to 0.3 eV": 0.048, "0 to 1.5 eV": 0.11}, "shares_at_the_fermi_level_percent": {"O 2p": 46, "Cu 3d": 44, "the rest": 10}, "states_at_the_fermi_level_per_eV_per_atom_of_its_element": {"Sr 4d": 0.001, "Cu 3d": 0.089, "O 2p": 0.047}}, "structure": {"cell": {"a": 3.907, "c": 3.448}, "sites": [["Sr", "1a", 0, 0, 0], ["Cu", "1d", 0.5, 0.5, 0.5], ["O", "2e", 0, 0.5, 0.5]], "relaxed_in": "r²SCAN", "starting_structure": "a calculated one from the Open Quantum Materials Database"}, "ground_state": {"method": "r²SCAN", "program": "our DFT code", "energy_above_hull_meV_per_atom": 9, "magnetic_order": "antiferromagnetic"}, "notes_on_the_results": {"notes": ["Within 1.5 eV of the Fermi level the density of states, per eV and atom and averaged over about 0.1 eV, is highest (1.85) at −1.30 eV. It stays above half of that from −1.68 to −0.88 eV. Within 1.5 eV of the Fermi level it is lowest (0.032) at +0.05 eV.", "The remaining notes are on the crystal's structure and ground state.", "The crystal lies 9 meV per atom above another structure of this formula, one from the Materials Project in space group Cmcm."]}, "run_times": {"this_property": ["Our DFT code, r²SCAN single point with density of states, 2 runs (16 atoms, 7×7×7 k-mesh, 13×13×13 k-mesh for the density of states, spin-polarised): 36 to 49 s each on 16 vCPUs (AMD EPYC).", "Of these, the runs added for the analysis of the shells used 9.6 vCPU-minutes.", "Of these, the runs added for the analysis of the Fermi level used 13 vCPU-minutes."]}}